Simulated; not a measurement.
{"formula": "NiPt", "space_group": "I4_1/amd", "property": "magnetocrystalline anisotropy and orbital moments", "method": {"name": "r²SCAN with spin–orbit coupling, in the projected form, by second variation, summed by tetrahedra", "program": "dft", "known_error": "On 20 ferromagnetic metals in our tests, given their measured structures and orders, it had the measured easy direction for 16 and the anisotropy constant within a factor of two for 10, but another order can reverse its sign. r²SCAN has no unique form for spins that can tilt. On 60 random magnets with small cells, in the DFT code but with smearing, older PAW data and coarser k-meshes, the spin–orbit part in its multicollinear form, which we trust less, differed from the projected form's by a median of 21%, and had the other sign for 6. In the projected form, second variation came within 10% of self-consistent runs for 56 of the 58 of those that had both."}, "notes": ["With so heavy an element, second variation can be a third off a self-consistent result.", "The anisotropy is for 0 K, and includes the dipolar energy. We haven't tested the orbital moments against measurements.", "The remaining notes are on the crystal's structure and ground state.", "r²SCAN can give a metal moments that are too large, or that the real one lacks, and can choose the wrong order."], "caution": "The crystal's structure or ground state is in some doubt; see the notes after the results.", "values": {"anisotropy_constant_MJ_per_m3": -6.41, "anisotropy_energy_meV_per_magnetic_atom": -1.1, "easy_plane_at_right_angles_to": "c", "direction_is_clear_of_the_k_point_error": true, "field_that_turns_it_out_of_the_plane_T": 28, "spin_magnetisation_T": 0.57, "orbital_moments_μB": {"spins along c": {"Ni": 0.007, "Pt": 0.113}, "spins along a": {"Ni": 0.004, "Pt": 0.125}}}, "measured": ["Measured on NiPt (disordered, Fm-3m): saturation moment per atom 0.25 μB (disordered, vibrating sample magnetometer).", "Measured on Ni0.5Pt0.5 (alloy, Fm-3m): saturation moment per atom 0.22 μB (average moment per atom)."], "structure": {"origin_choice": 2, "cell": {"a": 3.712, "c": 7.631}, "sites": [["Ni", "4a", 0, 0.75, 0.125], ["Pt", "4b", 0, 0.25, 0.375]], "relaxed_in": "r²SCAN", "starting_structure": "a calculated one from the Alexandria database"}, "ground_state": {"method": "r²SCAN", "program": "dft", "energy_above_hull_meV_per_atom": 39, "magnetic_order": "ferromagnetic"}, "notes_on_the_results": {"notes": ["Spin–orbit coupling is added to the collinear state by second variation. In r²SCAN the spin moments within atomic spheres are Ni 0.92, Pt 0.46 μB. The magnetic atoms are taken to be those of Ni.", "The spins lie in the plane at right angles to c. Along c they cost 1.05 meV per magnetic atom more, so K = −6.41 MJ/m³, to within about 0.55 from the k-points and how they are summed.", "In meV per magnetic atom, the energy along a less that along c is made of −0.87 from spin–orbit coupling in second variation with smearing, −0.18 from removing the smearing and +0.00 from the dipolar fields between the atoms (without a sample's shape). Half the change in each element's spin–orbit energy is Ni −0.09, Pt −0.79. That splits what two elements cause together equally between them, and would add up to the first part if second order were exact.", "Orbital moments are means over a site's atoms, projected on orthogonalised (Löwdin) atomic orbitals, in second variation, and positive where parallel to the atom's spin.", "As a magnet it has no easy axis, and so no magnetic hardness.", "The dipolar part is summed over the spin density of the run without spin–orbit coupling. It leaves out each atom's field on itself, taking an atom to be all the points that lie nearest to it.", "In its projected form, r²SCAN sees the spin density only along the direction that is being tested, so a tilt of the spins away from that direction has no exchange field.", "The finest k-mesh has 23,328 points. The directions' energies are summed on it by tetrahedra, which have no smearing but converge more slowly with the k-mesh. The density, the spin and orbital moments and the elements' shares have a Gaussian smearing of 0.1 eV. The PAW data and the cutoff, of 627 eV, are the defaults of the DFT code.", "The remaining notes are on the crystal's structure and ground state.", "The crystal lies 39 meV per atom above another structure of this formula, one from the Materials Project in space group P4/mmm."]}, "run_times": {"this_property": ["r²SCAN single point (4 atoms, 864 k-points, spin-polarised): 12 s on 4 vCPUs (Intel Xeon).", "NumPy and SciPy, dipolar sum over the spin density: 1 s on 4 vCPUs (Intel Xeon).", "r²SCAN single point with force-theorem magnetic anisotropy, continued from the converged state, 2 runs (4 atoms, 864 k-points, spin-polarised): 2.0 min (6,912-point k-mesh for the non-self-consistent bands) and 4.1 min (23,328-point k-mesh for the non-self-consistent bands) on 4 vCPUs (Intel Xeon).", "Together these used 25 vCPU-minutes."]}}